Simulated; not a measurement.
{"formula": "Li2RaGeS4", "space_group": "I-42m", "property": "electric field gradients and quadrupole couplings", "method": {"name": "r²SCAN", "program": "dft", "known_error": "In our tests on 74 crystals, 83 quadrupole couplings of various elements lay typically 10% from the measured ones, and within 25% four times in five, though small ones can be far off."}, "notes": ["The gradients are for atoms at rest. Vzz is the tensor's principal value of largest size. A coupling is the size of eQVzz/h, for the isotope's tabulated quadrupole moment Q (Stone, IAEA, INDC(NDS)-0833, 2021).", "We haven't compared a gradient at Ra with measurement, so the known error doesn't cover it.", "The values leave out spin–orbit coupling.", "The remaining notes are on the crystal's structure and ground state.", "Nearly all the compounds of Ra from which the hull is built are copies of like elements' compounds, so a missing competing phase is likelier than usual.", "The gap in r²SCAN is typically 20 to 30% too narrow, by our tests."], "values": {"sites": {"Li": {"Vzz_1e21_V_per_m2": 0.174, "asymmetry": 0.0, "Vzz_axis": "along c", "isotope": "7Li", "quadrupole_coupling_size_MHz": 0.168, "highest_NQR_line_MHz": 0.084}, "Ra": {"Vzz_1e21_V_per_m2": -5.29, "asymmetry": 0.0}, "Ge": {"Vzz_1e21_V_per_m2": -0.48, "asymmetry": 0.0, "isotope": "73Ge", "quadrupole_coupling_size_MHz": 2.27, "highest_NQR_line_MHz": 0.378}, "S": {"Vzz_1e21_V_per_m2": 14.1, "asymmetry": 0.15, "isotope": "33S", "quadrupole_coupling_size_MHz": 23.6, "highest_NQR_line_MHz": 11.9}}}, "structure": {"cell": {"a": 6.721, "c": 8.357}, "sites": [["Li", "4d", 0, 0.5, 0.25], ["Ra", "2a", 0, 0, 0], ["Ge", "2b", 0, 0, 0.5], ["S", "8i", 0.1891, 0.1891, 0.3436]], "relaxed_in": "r²SCAN", "starting_structure": "a guess, made by putting other elements into another crystal's structure, with its cell estimated from like compounds, by learned potentials and a fit to DFT's volumes"}, "ground_state": {"method": "r²SCAN", "program": "dft", "energy_above_hull_meV_per_atom": 0, "magnetic_order": "none"}, "run_times": {"this_property": ["r²SCAN single point with electric field gradients (8 atoms, 192 k-points): 16 s on 4 vCPUs (Intel Xeon)."]}}